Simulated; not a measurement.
{"material": "PbI₂ on GeBi₂Te₄", "family": "stacked monolayers of unlike semiconductors", "design": {"first": "GeBi2Te4", "second": "PbI2"}, "what": "The band offsets of one monolayer on another. The barrier for an electron is the second sheet's conduction edge less the first's, and for a hole the first's valence edge less the second's. Where a sheet's two faces are of different elements, the one named last faces the other sheet. A polar sheet's free structure may be given either way up. No sheet's stability was tested. Structures are Cartesian, in Å.", "method": "The programs are VASP 6.6.1 (our patched build r9) and our DFT code, both without spin polarisation. Each free sheet is relaxed in r²SCAN+rVV10 in VASP, within its structure type, after a rough relaxation in PBEsol. Its band edges against the vacuum are from HSE06 in VASP, plus a shift by spin–orbit coupling. Its r²SCAN edges, which are given for comparison, are also VASP's, without the coupling. For GeBi₂Te₄, the spin–orbit shift is the difference between HSE06's bands with and without the coupling, in our DFT code. That sheet's bands are then interpolated onto a finer k-mesh, with the help of r²SCAN's bands with the coupling, also from our DFT code. For PbI₂, the spin–orbit shift is the difference between HSE06's bands with and without the coupling, in our DFT code. That sheet's bands are then interpolated onto a finer k-mesh, with the help of r²SCAN's bands with the coupling, also from our DFT code. A slightly strained common cell gives the spacing, the binding and the dipole that joining makes, which is added to the offsets. The stack is relaxed in r²SCAN+rVV10 in VASP, with no dipole correction, and then in our DFT code, with a dipole correction, to forces of 0.03 eV/Å. Its binding and dipole are from single points in r²SCAN+rVV10 in our DFT code, with a dipole correction and without spin–orbit coupling. The common cell stands for a twisted or incommensurate stack, on which the spacing and binding depend. The sheets' mixing of states and screening of each other are left out, as are excitons, and an alloy is one ordered cell. The check against measurements used only VASP, with spin–orbit shifts from r²SCAN, so the steps in our DFT code are untested against measurement.", "check_against_measurements": {"summary": "No barrier for electrons was scored against a measurement in this family. Five between dichalcogenides of Mo, W or Pt were missed by 0.07 eV on average (Baranowski 2017, Li 2021, Catanzaro 2023, Zhao 2024, Zhang 2025). The one that was found for another sheet, from MoS₂ into BN, is converted from two measurements for holes that disagree (Xing 2020, Huberich 2026), and the calculation is 1.3 eV under their mean. The barrier for holes failed its check, mostly through doubtful measurements that it missed by up to 2.8 eV, as from WSe₂ into SnS₂ (Zribi 2019). It was 0.4 to 0.5 eV too small into BN from three dichalcogenides (Ulstrup 2019, Sushko 2020, Magorrian 2022), and 0.4 too large from MoSe₂ into PbI₂ (Xiao 2020). From WS₂ into GaS it is 0.97 eV, against 0.58 for stoichiometric GaS and 0.92 for a sulphur-poor film (Lu 2021). The least change below is a guess from those misses. No binding energy was checked.", "properties": {"barrier for electrons": {"bar": "unchecked", "least_change_taken_as_resolved": "0.6 eV"}}, "failed": {"barrier for holes": "an error in a change of 1.12 eV, against a bar of 0.35 and 1.07 for predicting no change, mostly through three doubtful measurements among nine"}}, "caution": "Some of these results are doubtful; see the notes after them.", "first": {"name": "GeBi2Te4", "formula": "GeBi2Te4", "structure_type": "seven planes, like GeBi₂Te₄", "edges_against_the_facing_vacuum_eV": {"r2SCAN": {"valence": -5.325, "conduction": -4.1}, "HSE06": {"valence": -5.469, "conduction": -4.064}, "HSE06_with_spin_orbit_shift": {"valence": -5.32, "conduction": -4.788}}, "edges_in_this_cell's_zone": ["0.39 Å⁻¹ from Γ", "Γ"], "gap_eV": 0.532, "least_direct_gap_eV": 0.641, "vacuum_rise_from_far_to_facing_side_eV": -0.0, "before_relaxing": {"symbols": ["Ge", "Te", "Te", "Bi", "Bi", "Te", "Te"], "cell": [[4.359044, 0.0, 0.0], [-2.179522, 3.775043, 0.0], [0.0, 0.0, 25.003277]], "positions": [[0.0, -0.0, 12.501639], [0.0, 2.516695, 10.839221], [2.179522, 1.258348, 14.164056], [2.179522, 1.258348, 8.738239], [0.0, 2.516695, 16.265038], [0.0, -0.0, 7.0], [0.0, -0.0, 18.003277]]}, "relaxed": {"symbols": ["Ge", "Te", "Te", "Bi", "Bi", "Te", "Te"], "cell": [[4.322099, 0.0, 0.0], [-2.161049, 3.743047, 0.0], [0.0, 0.0, 25.002492]], "positions": [[0.0, 0.0, 12.501247], [0.0, 2.495365, 10.846058], [2.161049, 1.247682, 14.156435], [2.161049, 1.247682, 8.742916], [-0.0, 2.495365, 16.259577], [0.0, 0.0, 7.000001], [0.0, 0.0, 18.002493]]}}, "second": {"name": "PbI2", "formula": "PbI2", "structure_type": "octahedra, like CdI₂", "edges_against_the_facing_vacuum_eV": {"r2SCAN": {"valence": -6.648, "conduction": -3.652}, "HSE06": {"valence": -6.923, "conduction": -3.611}, "HSE06_with_spin_orbit_shift": {"valence": -6.747, "conduction": -4.297}}, "edges_in_this_cell's_zone": ["0.29 Å⁻¹ from Γ", "Γ"], "gap_eV": 2.45, "least_direct_gap_eV": 2.702, "vacuum_rise_from_far_to_facing_side_eV": 0.0, "before_relaxing": {"symbols": ["I", "Pb", "I"], "cell": [[4.4902, 0.0, 0.0], [-2.2451, 3.888627, 0.0], [0.0, 0.0, 17.543427]], "positions": [[0.0, 2.592418, 7.0], [0.0, 0.0, 8.771713], [2.2451, 1.296209, 10.543427]]}, "relaxed": {"symbols": ["I", "Pb", "I"], "cell": [[4.564774, 0.0, 0.0], [-2.282387, 3.95321, 0.0], [0.0, 0.0, 17.767776]], "positions": [[-0.0, 2.635473, 7.0], [-0.0, 0.0, 8.883888], [2.282387, 1.317737, 10.767776]]}}, "alignment": "type I, with both carriers lowest in GeBi₂Te₄", "barriers_from_first_into_second_eV": {"electron": 0.436, "hole": 1.481}, "stack": {"principal_strains": [[0.0285, 0.0285], [-0.0262, -0.0262]], "spacing_A": 3.658, "rigid_binding_meV_per_A2": 10.75, "rise_of_second_sheet_by_the_dipole_eV": -0.054, "before_relaxing": {"symbols": ["Ge", "Te", "Te", "Bi", "Bi", "Te", "Te", "Ge", "Te", "Te", "Bi", "Bi", "Te", "Te", "Ge", "Te", "Te", "Bi", "Bi", "Te", "Te", "Ge", "Te", "Te", "Bi", "Bi", "Te", "Te", "Ge", "Te", "Te", "Bi", "Bi", "Te", "Te", "Ge", "Te", "Te", "Bi", "Bi", "Te", "Te", "Ge", "Te", "Te", "Bi", "Bi", "Te", "Te", "I", "Pb", "I", "I", "Pb", "I", "I", "Pb", "I", "I", "Pb", "I", "I", "Pb", "I", "I", "Pb", "I", "I", "Pb", "I"], "cell": [[11.76061, 0.0, 0.0], [-5.880305, 10.184987, 0.0], [0.0, 0.0, 32.397268]], "positions": [[7.560392, 1.454998, 12.501246], [5.040261, 0.969998, 10.846057], [5.880305, 3.394995, 14.156434], [5.880305, 3.394995, 8.742915], [5.040261, 0.969998, 16.259576], [7.560392, 1.454998, 7.0], [7.560392, 1.454998, 18.002492], [6.720348, 5.819992, 12.501246], [4.200217, 5.334993, 10.846057], [5.040261, 7.759989, 14.156434], [5.040261, 7.759989, 8.742915], [4.200217, 5.334993, 16.259576], [6.720348, 5.819992, 7.0], [6.720348, 5.819992, 18.002492], [3.360174, 2.909996, 12.501246], [0.840043, 2.424996, 10.846057], [1.680087, 4.849993, 14.156434], [1.680087, 4.849993, 8.742915], [0.840043, 2.424996, 16.259576], [3.360174, 2.909996, 7.0], [3.360174, 2.909996, 18.002492], [0.0, 0.0, 12.501246], [3.360173, 9.699987, 10.846057], [10.080523, 1.939997, 14.156434], [10.080523, 1.939997, 8.742915], [3.360173, 9.699987, 16.259576], [0.0, 0.0, 7.0], [0.0, 0.0, 18.002492], [2.52013, 7.274991, 12.501246], [-1e-06, 6.789991, 10.846057], [0.840043, 9.214987, 14.156434], [0.840043, 9.214987, 8.742915], [-1e-06, 6.789991, 16.259576], [2.52013, 7.274991, 7.0], [2.52013, 7.274991, 18.002492], [-0.840044, 4.364994, 12.501246], [8.400435, 3.879995, 10.846057], [-2.520131, 6.304991, 14.156434], [-2.520131, 6.304991, 8.742915], [8.400435, 3.879995, 16.259576], [-0.840044, 4.364994, 7.0], [-0.840044, 4.364994, 18.002492], [-1.680088, 8.729989, 12.501246], [-4.200219, 8.244989, 10.846057], [2.520131, 0.484999, 14.156434], [2.520131, 0.484999, 8.742915], [-4.200219, 8.244989, 16.259576], [-1.680088, 8.729989, 7.0], [-1.680088, 8.729989, 18.002492], [2.83013, 6.474992, 25.397268], [1.990087, 8.899989, 23.51338], [0.31, 6.959991, 21.629492], [6.190305, 3.564996, 25.397268], [5.350261, 5.989992, 23.51338], [3.670174, 4.049995, 21.629492], [9.550479, 0.655, 25.397268], [8.710435, 3.079996, 23.51338], [7.030348, 1.139998, 21.629492], [-1.370088, 5.019994, 25.397268], [-2.210131, 7.444991, 23.51338], [7.870392, 5.504993, 21.629492], [1.990087, 2.109998, 25.397268], [1.150043, 4.534994, 23.51338], [-0.530044, 2.594997, 21.629492], [-0.530044, 9.384988, 25.397268], [4.510218, 1.624998, 23.51338], [-3.050175, 9.869987, 21.629492], [7.030348, 7.92999, 25.397268], [0.31, 0.17, 23.51338], [4.510217, 8.414989, 21.629492]]}, "relaxed": {"symbols": ["Ge", "Te", "Te", "Bi", "Bi", "Te", "Te", "Ge", "Te", "Te", "Bi", "Bi", "Te", "Te", "Ge", "Te", "Te", "Bi", "Bi", "Te", "Te", "Ge", "Te", "Te", "Bi", "Bi", "Te", "Te", "Ge", "Te", "Te", "Bi", "Bi", "Te", "Te", "Ge", "Te", "Te", "Bi", "Bi", "Te", "Te", "Ge", "Te", "Te", "Bi", "Bi", "Te", "Te", "I", "Pb", "I", "I", "Pb", "I", "I", "Pb", "I", "I", "Pb", "I", "I", "Pb", "I", "I", "Pb", "I", "I", "Pb", "I"], "cell": [[11.76061, 0.0, 0.0], [-5.880305, 10.184987, 0.0], [0.0, 0.0, 32.487929]], "positions": [[7.519734, 1.448628, 12.466702], [5.004134, 0.975935, 10.835109], [5.839881, 3.401016, 14.077033], [5.844922, 3.402257, 8.791688], [4.99831, 0.969572, 16.10233], [7.522074, 1.463734, 7.10669], [7.534401, 1.479553, 17.763202], [6.698971, 5.83629, 12.460679], [4.160656, 5.339263, 10.837198], [5.010801, 7.759774, 14.081852], [5.000164, 7.767618, 8.784838], [4.155979, 5.340417, 16.120003], [6.683027, 5.827624, 7.107771], [6.650411, 5.82868, 17.800961], [3.308822, 2.934387, 12.462001], [0.796047, 2.429261, 10.840173], [1.635409, 4.850289, 14.065118], [1.646541, 4.859906, 8.785785], [0.791431, 2.427729, 16.131703], [3.322292, 2.918583, 7.107522], [3.312699, 2.890649, 17.789618], [11.720058, 0.005759, 12.444056], [3.328356, 9.704711, 10.839259], [10.033018, 1.950109, 14.076105], [10.039024, 1.94882, 8.78748], [3.335843, 9.704926, 16.123927], [5.841335, 10.193092, 7.109786], [-0.030706, 0.016903, 17.830844], [2.477544, 7.273658, 12.452968], [-0.036388, 6.799923, 10.838424], [0.815436, 9.22342, 14.06981], [0.796403, 9.227877, 8.788162], [-0.031305, 6.799031, 16.145878], [2.482375, 7.280802, 7.10831], [2.489616, 7.282834, 17.822], [-0.874669, 4.373942, 12.454608], [8.361177, 3.89352, 10.834219], [-2.558416, 6.327658, 14.073219], [-2.559435, 6.305237, 8.7858], [8.361441, 3.904028, 16.106675], [-0.879392, 4.373789, 7.107647], [-0.885591, 4.39042, 17.817362], [-1.717431, 8.740506, 12.453077], [-4.237794, 8.257769, 10.841539], [2.477643, 0.495559, 14.081666], [2.487386, 0.495044, 8.785088], [-4.240858, 8.257571, 16.136882], [-1.715936, 8.739808, 7.107864], [-1.699297, 8.723435, 17.815537], [2.926037, 6.412952, 25.344044], [2.08006, 8.845288, 23.407802], [0.379861, 6.945329, 21.407508], [6.289671, 3.559703, 25.377034], [5.47027, 5.986065, 23.418783], [3.803362, 4.062726, 21.489274], [9.628427, 0.594054, 25.36742], [8.816252, 3.051018, 23.45055], [7.083794, 1.109712, 21.553781], [-1.266469, 5.036007, 25.342015], [-2.113367, 7.450177, 23.384224], [8.009499, 5.459206, 21.477742], [2.012861, 2.11104, 25.359069], [1.228975, 4.518186, 23.366971], [-0.456341, 2.546269, 21.435471], [-0.427418, 9.361411, 25.364975], [4.572176, 1.61802, 23.470335], [-2.981984, 9.904064, 21.453083], [7.151661, 7.931025, 25.36223], [0.380335, 0.142157, 23.391214], [4.597137, 8.373813, 21.426518]]}}, "notes_on_the_results": {"warnings": ["One barrier is too near zero for this method to settle the type of alignment."]}, "run_times": ["HSE06 bands of a free sheet in our DFT code, on 12×12 k-points, 2 runs (3 to 7 atoms): 44 to 80 s each on 16 vCPUs (Intel Xeon).", "HSE06 bands of a free sheet with spin–orbit coupling in our DFT code, on 12×12 k-points, 2 runs (3 to 7 atoms): 552 to 2,138 s each on 16 vCPUs (Intel Xeon).", "r²SCAN bands of a free sheet with spin–orbit coupling in our DFT code, on 24×24 k-points, 2 runs (3 to 7 atoms): 29 to 36 s each on 16 vCPUs (Intel Xeon).", "relaxation in r²SCAN+rVV10, in our DFT code (70 atoms): 101 s on 16 vCPUs (AMD EPYC).", "single point in r²SCAN+rVV10, in our DFT code, 2 runs (49 to 70 atoms): 25 to 38 s each on 16 vCPUs (AMD EPYC).", "single point in r²SCAN+rVV10, in our DFT code (21 atoms): 22 s on 8 vCPUs (AMD EPYC)."]}